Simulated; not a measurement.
{"formula": "ZrNb2Al", "space_group": "P4/mmm", "property": "Bader charges", "method": {"name": "r²SCAN, with Bader's analysis of the density", "program": "our DFT code", "known_error": "In our tests on over 100 crystals, our DFT code's and VASP's mean charges of an element differed by 0.01 e in the median, and by about 0.3 e at most, in perchlorates, where our DFT code's match a calculation with all the electrons."}, "notes": ["A Bader charge is not an oxidation state: in a salt it's usually smaller, and in an alloy it also counts how the atoms share the space.", "Our own script averages the atoms' charges, and gives any maximum of the density on a bond between two like atoms of a non-metal or metalloid to those atoms.", "Electrons between the atoms, as in an electride, count as an atom's unless the density has a maximum there."], "values": {"mean_charges_e": {"Zr": 0.97, "Nb": -0.16, "Al": -0.65}, "mean_basin_volumes_Å3": {"Zr": 15.8, "Nb": 20.0, "Al": 18.7}}, "structure": {"cell": {"a": 4.017, "c": 4.615}, "sites": [["Zr", "1a", 0, 0, 0], ["Nb", "2e", 0, 0.5, 0.5], ["Al", "1c", 0.5, 0.5, 0]], "relaxed_in": "r²SCAN", "starting_structure": "a calculated one from the Alexandria database"}, "ground_state": {"method": "r²SCAN", "program": "our DFT code", "energy_above_hull_meV_per_atom": 95, "magnetic_order": "none"}, "run_times": {"this_property": ["Our DFT code, r²SCAN single point with Bader charges (4 atoms, 2,880 k-points): 18 s on 4 vCPUs (Intel Xeon)."]}}